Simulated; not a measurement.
{"material": "amorphous SiO₂/largely crystalline HfO₂ with an oxide layer of 50% B and 50% Ra", "family": "dipole layers between amorphous silica and largely crystalline hafnia", "design": {"dopant": "Ra", "codopant": "B", "share": 50}, "added_cations_1e14_per_cm2": {"B": 3.63, "Ra": 3.63}, "method": "Learned potentials made this structure. NEP89 quenched the two films, and PET-MAD relaxed them, and then, with every mass set to 25 u, melted the middle of the stack at 5000 K, held it at 3200 K for 4.5 ps, cooled it to 1400 K in 9 ps and then to 100 K, and relaxed it. r²SCAN at 500 eV (PAW, Γ point, dipole correction) then relaxed it for up to 12 steps, towards 0.12 eV/Å. Atoms tagged 0 stayed where the potentials put them, and those tagged 2 moved as one body. The undoped stacks' and crystalline oxides' values were calculated beforehand in the DFT code, with the same PAW files. A threshold shift is the vacuum step of a blank, which is the same stack with a layer of HfO₂, less this stack's.", "check_against_measurements": "This method missed its check: for six elements, differences between mean shifts were 0.32 V off, where 0.25 was allowed and predicting no change gives 0.44. That supports a large change's direction, and not its size. The other quantities are unchecked. No measured shift was compared for B. No measured shift was compared for Ra.", "limits": "There is no silicon channel, gate metal or fixed charge, and the layer was put at the interface by hand. The potentials have no explicit long-range electrostatics. PET-MAD's energies favour large dipoles more than r²SCAN's do, so it probably exaggerates differences between layers. The slab's free faces can set its gap. The melt's height is fixed by an assumed volume for each oxide, which the added thickness mostly repeats.", "note": "This is one small glass. Its step scatters from glass to glass by 0.6 to 1.2 V, depending on the layer, so only the mean of many is a prediction. A state's shares are as the DFT code divides it among the atoms, and another division would give other shares.", "zero_of_the_shifts": "The blank only adds HfO₂ to HfO₂, which should shift nothing, yet its vacuum step lies 0.26 ± 0.05 V from that of the stack with no layer, for an unknown cause. So the zero of these shifts is unsure by about that much, and those from the blank were mostly more negative than the measured ones.", "threshold_shift_of_all_cells_V": {"mean": -0.933, "standard_error": 0.08, "cells": 128, "mean_from_the_stack_with_no_layer": -0.669}, "r2SCAN": {"vacuum_step_hafnia_less_silica_eV": -1.441, "slab_gap_eV": 3.881, "highest_filled_state_shares": {"O": 0.94, "Si": 0.04, "Hf": 0.0, "Ra": 0.02, "B": 0.0}, "lowest_empty_state_shares": {"O": 0.4, "Si": 0.0, "Hf": 0.6, "Ra": 0.0, "B": 0.0}, "threshold_shift_V": 0.145, "largest_force_left_eV_per_angstrom": 0.249, "dopants": {"B": {"effective_coordination_number": 2.94, "oxygen_bond_angstrom": 1.375, "share_of_its_oxygens_on_Si": 0.08, "share_of_its_oxygens_on_Hf": 0.92}, "Ra": {"effective_coordination_number": 6.03, "oxygen_bond_angstrom": 2.805, "share_of_its_oxygens_on_Si": 0.48, "share_of_its_oxygens_on_Hf": 0.74}}, "Si_O_Si_bridges": 44, "oxygens_on_one_Si": 8, "O_O_bonds": 0}, "structure_from_the_learned_potentials": {"cell_angstrom": [10.5, 10.5, 29.0], "elements": "O O Si O O O O Si O O O Si O O O Si O Si Si O O O O O O O Si O Si Si O O O Si O O Si O Si O Si O O O O Si O O Si O Si O O O O Si O O Si O O Si Si O O Si Si O Si Si O O O O Hf O O O O O O O O O Hf Hf O Hf Hf O O Hf O Hf O O O Hf O Hf Hf O O O O O O Hf Hf O O O Hf Hf O O Hf O Hf O O Hf O O O Hf O O O O Hf Hf O Hf O O O Hf O O O O Hf Hf O Ra O O B B O O O Ra Ra O O O O B B Ra", "tags": "100010011000011001001011001001101010111110011001111100111000010011110011221211122212221211122112112121212221221112121211222212211112221121112121111111111111111111", "positions_angstrom": [[6.493, 9.13, 9.798], [10.329, 9.98, 5.343], [3.38, 1.358, 6.046], [6.757, 5.049, 8.24], [0.852, 9.339, 9.756], [6.169, 8.656, 5.543], [4.841, 9.188, 7.725], [3.865, 7.382, 10.369], [8.922, 5.77, 12.475], [3.032, 5.545, 5.118], [8.821, 7.913, 5.419], [7.364, 7.682, 6.086], [7.902, 3.769, 6.271], [7.936, 7.067, 10.202], [0.23, 2.619, 10.747], [0.332, 0.782, 6.161], [10.494, 8.426, 7.451], [4.079, 2.088, 9.104], [10.331, 9.633, 8.54], [9.469, 2.91, 8.267], [2.528, 3.822, 16.081], [4.723, 3.605, 8.867], [6.231, 4.717, 10.842], [5.25, 0.856, 9.364], [10.488, 4.592, 6.563], [1.016, 7.548, 5.152], [10.191, 3.611, 9.572], [3.54, 8.05, 5.78], [9.413, 3.357, 6.706], [5.569, 4.902, 9.359], [9.853, 3.164, 13.091], [0.295, 0.471, 7.765], [0.504, 0.751, 12.676], [10.304, 8.426, 5.821], [4.038, 9.003, 10.112], [1.853, 0.997, 5.726], [1.062, 8.081, 10.745], [9.101, 4.85, 14.914], [4.432, 6.773, 13.43], [7.328, 3.804, 13.109], [0.563, 2.347, 12.335], [9.912, 2.078, 5.839], [6.963, 6.157, 5.783], [4.687, 3.589, 12.641], [0.919, 4.535, 9.034], [3.625, 4.202, 5.884], [1.872, 6.428, 7.283], [4.682, 6.303, 9.459], [7.738, 8.328, 9.191], [4.567, 8.018, 14.405], [5.998, 4.462, 12.425], [1.218, 8.668, 12.239], [3.558, 1.579, 7.653], [3.666, 2.724, 5.194], [4.239, 7.228, 11.916], [5.147, 9.755, 9.18], [2.288, 7.157, 10.244], [4.324, 0.111, 5.579], [2.386, 6.914, 5.8], [5.187, 4.408, 6.251], [7.48, 7.823, 7.686], [9.066, 6.12, 10.882], [4.714, 9.126, 6.124], [2.556, 3.998, 7.107], [10.374, 7.012, 10.723], [8.838, 4.395, 13.393], [1.228, 9.907, 13.327], [2.731, 10.147, 13.768], [6.7, 4.818, 6.629], [1.29, 4.928, 7.519], [9.124, 4.668, 10.189], [8.862, 9.498, 9.173], [6.275, 5.709, 23.818], [1.025, 8.463, 22.057], [2.741, 3.412, 18.119], [1.016, 5.735, 21.866], [2.58, 0.08, 16.306], [1.5, 1.703, 17.698], [7.742, 4.497, 17.998], [4.529, 8.465, 22.045], [4.527, 0.49, 21.86], [6.275, 0.459, 23.813], [5.834, 5.868, 13.318], [2.772, 5.71, 23.812], [9.777, 9.583, 22.355], [8.023, 1.746, 23.45], [2.773, 4.876, 20.028], [8.024, 6.995, 23.447], [1.069, 0.808, 19.789], [1.121, 9.991, 18.16], [3.328, 5.698, 13.988], [4.525, 1.748, 23.444], [4.523, 3.214, 22.055], [4.331, 0.721, 19.701], [2.964, 7.914, 16.817], [9.774, 8.148, 23.882], [5.894, 8.309, 16.647], [9.934, 8.772, 18.288], [6.272, 8.15, 23.869], [4.65, 5.777, 19.746], [4.524, 7.0, 23.439], [9.839, 8.063, 16.335], [6.272, 2.9, 23.879], [7.984, 9.427, 18.428], [1.02, 3.211, 22.054], [9.772, 5.706, 23.818], [8.031, 8.46, 22.057], [3.322, 3.669, 14.259], [9.77, 4.33, 22.347], [9.771, 2.898, 23.875], [6.155, 9.849, 20.26], [9.736, 4.558, 20.262], [8.056, 5.548, 19.679], [2.771, 4.331, 22.347], [9.652, 1.593, 19.286], [2.778, 8.15, 23.869], [4.22, 9.414, 15.935], [9.778, 0.458, 23.826], [8.097, 0.473, 19.807], [0.976, 4.52, 18.111], [2.772, 2.899, 23.874], [2.778, 9.582, 22.344], [8.03, 0.484, 21.869], [4.526, 5.735, 21.862], [9.52, 6.891, 19.07], [1.023, 1.746, 23.446], [2.779, 0.458, 23.811], [5.434, 0.457, 15.431], [3.951, 7.497, 18.945], [6.461, 6.864, 19.378], [6.116, 3.185, 18.268], [6.275, 4.331, 22.349], [8.021, 3.207, 22.055], [1.022, 6.997, 23.446], [6.56, 1.744, 19.532], [1.543, 7.368, 18.645], [8.022, 5.734, 21.866], [0.828, 5.704, 19.647], [6.244, 4.442, 20.197], [2.622, 2.104, 19.908], [1.02, 0.488, 21.866], [2.758, 10.04, 20.252], [6.281, 9.583, 22.344], [6.008, 8.671, 18.556], [4.602, 4.671, 18.065], [6.919, 6.092, 15.859], [4.85, 2.703, 15.064], [1.916, 2.914, 13.055], [10.074, 9.311, 15.694], [1.758, 0.399, 17.267], [3.186, 1.966, 10.381], [9.744, 10.372, 16.43], [6.655, 2.291, 16.519], [4.434, 0.821, 12.274], [9.61, 2.557, 16.638], [9.893, 9.704, 20.208], [0.234, 9.266, 14.485], [4.374, 2.146, 18.162], [4.582, 10.016, 18.094], [5.642, 1.778, 15.683], [2.813, 7.649, 18.128], [1.111, 6.307, 15.483]]}, "structure_after_r2SCAN": {"cell_angstrom": [10.5, 10.5, 29.0], "elements": "O O Si O O O O Si O O O Si O O O Si O Si Si O O O O O O O Si O Si Si O O O Si O O Si O Si O Si O O O O Si O O Si O Si O O O O Si O O Si O O Si Si O O Si Si O Si Si O O O O Hf O O O O O O O O O Hf Hf O Hf Hf O O Hf O Hf O O O Hf O Hf Hf O O O O O O Hf Hf O O O Hf Hf O O Hf O Hf O O Hf O O O Hf O O O O Hf Hf O Hf O O O Hf O O O O Hf Hf O Ra O O B B O O O Ra Ra O O O O B B Ra", "tags": "100010011000011001001011001001101010111110011001111100111000010011110011221211122212221211122112112121212221221112121211222212211112221121112121111111111111111111", "positions_angstrom": [[6.47, 9.198, 9.771], [10.329, 9.98, 5.343], [3.38, 1.358, 6.046], [6.757, 5.049, 8.24], [0.867, 9.348, 9.74], [6.169, 8.656, 5.543], [4.841, 9.188, 7.725], [3.838, 7.384, 10.304], [8.837, 5.816, 12.39], [3.032, 5.545, 5.118], [8.821, 7.913, 5.419], [7.364, 7.682, 6.086], [7.902, 3.769, 6.271], [7.853, 7.112, 10.189], [0.125, 2.658, 10.749], [0.332, 0.782, 6.161], [10.494, 8.426, 7.451], [4.023, 2.124, 9.099], [10.331, 9.633, 8.54], [9.469, 2.91, 8.267], [2.04, 4.101, 15.886], [4.723, 3.605, 8.867], [6.076, 4.805, 10.875], [5.163, 0.881, 9.422], [10.488, 4.592, 6.563], [1.016, 7.548, 5.152], [10.155, 3.644, 9.558], [3.54, 8.05, 5.78], [9.413, 3.357, 6.706], [5.53, 4.934, 9.342], [9.746, 3.241, 13.098], [0.295, 0.471, 7.765], [0.364, 0.775, 12.62], [10.304, 8.426, 5.821], [3.983, 9.013, 10.077], [1.853, 0.997, 5.726], [1.012, 8.078, 10.724], [8.872, 5.018, 14.823], [4.238, 6.823, 13.36], [7.216, 3.837, 13.033], [0.43, 2.386, 12.332], [9.912, 2.078, 5.839], [6.963, 6.157, 5.783], [4.567, 3.544, 12.679], [0.904, 4.547, 9.032], [3.625, 4.202, 5.884], [1.872, 6.428, 7.283], [4.623, 6.329, 9.331], [7.704, 8.372, 9.179], [4.307, 8.105, 14.281], [5.833, 4.487, 12.462], [1.065, 8.675, 12.222], [3.558, 1.579, 7.653], [3.666, 2.724, 5.194], [4.322, 7.189, 11.806], [5.099, 9.786, 9.18], [2.255, 7.151, 10.277], [4.324, 0.111, 5.579], [2.386, 6.914, 5.8], [5.187, 4.408, 6.251], [7.48, 7.823, 7.686], [8.995, 6.151, 10.809], [4.714, 9.126, 6.124], [2.556, 3.998, 7.107], [10.313, 7.026, 10.618], [8.691, 4.474, 13.335], [0.976, 9.912, 13.299], [2.474, 10.04, 13.851], [6.7, 4.818, 6.629], [1.29, 4.928, 7.519], [9.062, 4.711, 10.1], [8.859, 9.512, 9.168], [5.626, 6.161, 23.604], [0.376, 8.915, 21.843], [2.135, 3.816, 17.945], [0.367, 6.187, 21.652], [2.052, 0.523, 16.127], [0.899, 2.103, 17.511], [7.064, 4.961, 17.74], [3.879, 8.916, 21.831], [3.878, 0.941, 21.646], [5.626, 0.91, 23.599], [5.61, 5.844, 13.422], [2.123, 6.162, 23.597], [9.128, 10.034, 22.14], [7.374, 2.198, 23.236], [2.119, 5.313, 19.86], [7.374, 7.446, 23.233], [0.446, 1.234, 19.57], [0.533, 10.402, 17.948], [3.014, 5.813, 13.757], [3.876, 2.199, 23.23], [3.874, 3.665, 21.841], [3.727, 1.135, 19.492], [2.352, 8.342, 16.647], [9.125, 8.599, 23.668], [5.323, 8.698, 16.493], [9.336, 9.187, 18.082], [5.623, 8.602, 23.655], [4.014, 6.194, 19.532], [3.875, 7.451, 23.225], [9.291, 8.242, 16.161], [5.623, 3.352, 23.664], [7.372, 9.854, 18.22], [0.371, 3.662, 21.84], [9.122, 6.157, 23.604], [7.381, 8.911, 21.843], [3.073, 3.844, 14.214], [9.121, 4.781, 22.133], [9.122, 3.35, 23.661], [5.527, 10.304, 20.056], [9.094, 5.0, 20.044], [7.405, 5.967, 19.44], [2.122, 4.783, 22.133], [9.026, 2.01, 19.112], [2.129, 8.601, 23.654], [3.638, 9.719, 15.688], [9.129, 0.909, 23.612], [7.441, 0.915, 19.582], [0.405, 4.981, 17.862], [2.123, 3.351, 23.66], [2.128, 10.034, 22.129], [7.381, 0.936, 21.655], [3.876, 6.186, 21.648], [8.865, 7.308, 18.842], [0.374, 2.198, 23.232], [2.13, 0.91, 23.597], [4.897, 0.793, 15.223], [3.311, 7.936, 18.78], [5.82, 7.297, 19.238], [5.496, 3.595, 18.034], [5.625, 4.783, 22.135], [7.372, 3.658, 21.84], [0.372, 7.448, 23.232], [5.927, 2.23, 19.404], [0.908, 7.82, 18.47], [7.373, 6.186, 21.651], [0.191, 6.128, 19.417], [5.607, 4.864, 19.98], [1.979, 2.541, 19.722], [0.371, 0.94, 21.651], [2.122, 10.472, 20.048], [5.632, 10.034, 22.13], [5.379, 9.08, 18.37], [3.928, 5.066, 17.896], [6.906, 6.831, 15.62], [4.576, 3.163, 15.336], [1.824, 2.874, 12.994], [9.62, 9.449, 15.513], [1.198, 0.808, 17.07], [3.04, 2.049, 10.305], [9.243, 10.546, 16.169], [6.278, 2.289, 16.63], [4.188, 0.848, 12.221], [9.004, 2.842, 16.46], [9.263, 10.119, 19.993], [-0.113, 9.326, 14.368], [3.762, 2.543, 17.991], [3.969, 10.418, 17.907], [5.256, 2.021, 15.717], [2.183, 8.098, 17.965], [0.75, 6.514, 15.319]]}, "run_times": ["melt and quench of 2 cells with the learned potential PET-MAD, 64 runs (162 atoms): 3,363 to 5,382 s each on 4 vCPUs (AMD EPYC).", "r²SCAN relaxation, 128 runs (162 atoms): 277 to 1,927 s each on 16 vCPUs (AMD EPYC, Intel Xeon).", "HSE06 single point, 4 runs (162 atoms): 402 to 919 s each on 16 vCPUs (AMD EPYC, Intel Xeon)."]}